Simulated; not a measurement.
{"guest": "Pd", "face": "CoSi(100)", "about": "Pd in place of Co, from the face inwards. That bears on whether it gathers at the face of a growing film of CoSi, or is buried in it. The face was cut from the crystal with a = 4.42 Å, with Co and Si outermost. In r²SCAN+rVV10 a thinner clean slab has a lower magnetic state, which isn't used.", "method": "Plane-wave PAW DFT in VASP 6.6.1, with its usual datasets at 450 eV. rev-vdW-DF2 made the structures, from the proposals of the learned potential PET-MAD. RPBE, BEEF-vdW and r²SCAN+rVV10 are single points on those, with all lengths scaled to each one's own lattice. The face is an ideal one, in a small cell with no other defect, and energies are electronic unless they say otherwise. The slab is Co40Si40, 9.7 Å thick with its lowest 24 atoms held, in a cell of 0.78 nm² by 23.3 Å. Its k-mesh is 3×3 for structures and 4×4 shifted for energies, which are extrapolated from a Gaussian smearing of 0.2 eV, and have a dipole correction. The slab's runs have no spin, and each state was tested for a magnet from one start in rev-vdW-DF2. Against rev-vdW-DF2's, lengths are +0.9% in RPBE, +0.3% in BEEF-vdW, -0.9% in r²SCAN+rVV10. The guest is counted from solid Pd, and the atom that it replaces from ferromagnetic solid Co, which needn't be in equilibrium with this compound.", "search": "One Co atom was replaced in each of 4 of its planes. At each site, PET-MAD relaxed 32 starts up to 1.5 Å off the site, and DFT the lowest one or two that stayed within 2.4 Å of it and left the other atoms on theirs. Any structure in which whole planes of the film had slid was set aside, even if lower, since these values are for the unfaulted film. The guest may be lower between the atoms, on top of the face, or where a neighbour has filled the site, none of which is sought here, and nor is any barrier.", "known_errors": ["Our check against measurements, mostly quoted ones, had only lone atoms in pure metals, with no halogen and only two on a lattice site. It added the interstitials' zero-point energies. For the deepest H's energy against the enthalpy of solution in the bulk, in 14 cases (H), rev-vdW-DF2 was off by a mean 0.11 eV (24% of their mean size), and by 21% in the changes between them, which met our mark. The first figure is 42% in RPBE, 52% in BEEF-vdW and 23% in r²SCAN+rVV10. For the face's state against the deepest, beside the enthalpy of segregation, in 15 cases (C, S, Si and H), rev-vdW-DF2 was off by a mean 0.29 eV (23% of their mean size), and by 56% in the changes between them, which missed our mark. The first figure is 25% in RPBE, 25% in BEEF-vdW and 30% in r²SCAN+rVV10. Those on a lattice site were off by 0.70 eV (50%) and 0.75 eV (79%), against measurements that we had marked beforehand as weak.", "In random samples, the differences between a case's states and tops moved by a mean 0.01 eV (1% of their mean size) and at most 0.10 eV, in 174 cases, with two more k-points each way in rev-vdW-DF2. Lone atoms' formation energies then moved by a mean 0.01 eV (1% of their mean size) and at most 0.14 eV, in 171 cases. The Bader charges' grid wasn't tested.", "Our DFT code, a second code with its own datasets, differed on the energies between states and tops by a mean 0.02 eV (1% of their mean size) and at most 0.14 eV, in 122 cases, and in r²SCAN+rVV10 by a mean 0.02 eV (1% of their mean size) and at most 0.15 eV, in 122 cases. It didn't repeat the formation energies.", "On lattice sites, a larger slab moved those differences in rev-vdW-DF2 by a mean 0.11 eV (13% of their mean size) and at most 0.53 eV, in 18 cases, and the formation energies by a mean 0.09 eV (5% of their mean size) and at most 0.59 eV, in 20 cases.", "Between the atoms, a larger slab moved those differences in rev-vdW-DF2 by a mean 0.08 eV (4% of their mean size) and at most 0.37 eV, in 9 cases, and the formation energies by a mean 0.05 eV (4% of their mean size) and at most 0.20 eV, in 9 cases.", "With three times the starts, on the same potential, 1 of 119 states and 1 of 15 tops were new or over 0.05 eV lower."], "sites": [{"site_under_the_outermost_atoms_Å": 0.1, "the_guest_lies": "in the site", "formation_energy_eV": {"rev-vdW-DF2": -0.57, "RPBE": -0.61, "BEEF-vdW": -0.55, "r²SCAN+rVV10": -0.76, "range": "0.21 eV, 34% of their mean size", "signs": "agree"}, "energy_over_that_at_4.3_Å_eV": {"rev-vdW-DF2": -1.3, "RPBE": -1.32, "BEEF-vdW": -1.4, "r²SCAN+rVV10": -1.47, "range": "0.17 eV, 12% of their mean size", "signs": "agree"}, "in_rev-vdW-DF2": {"move_off_the_site_Å": 0.25, "height_over_the_clean_face's_outermost_atoms_Å": 0.19, "nearest_neighbours_Å": {"Si": [2.42, 2.45, 2.46, 2.48, 2.58], "Co": [2.78, 2.79, 2.82]}, "bader_charge_e": -0.64, "largest_move_of_a_film_atom_Å": 0.14, "it_and_its_neighbours_Å": "Pd 0.00 0.00 0.19; Si -2.25 -0.08 -0.69; Si 2.28 -0.06 -0.72; Si 0.81 2.31 0.00; Si 0.81 -2.34 0.03; Si 0.00 -0.94 -2.21; Co 0.87 1.24 -2.14; Co -1.40 2.18 -0.85; Co -1.36 -2.23 -0.87"}}, {"site_under_the_outermost_atoms_Å": 0.9, "the_guest_lies": "in the site", "formation_energy_eV": {"rev-vdW-DF2": 0.09, "RPBE": 0.09, "BEEF-vdW": 0.21, "r²SCAN+rVV10": 0.0, "range": "0.21 eV, of values near zero", "signs": "too near zero to tell"}, "energy_over_that_at_4.3_Å_eV": {"rev-vdW-DF2": -0.64, "RPBE": -0.62, "BEEF-vdW": -0.64, "r²SCAN+rVV10": -0.7, "range": "0.08 eV, 12% of their mean size", "signs": "agree"}, "in_rev-vdW-DF2": {"move_off_the_site_Å": 0.22, "height_over_the_clean_face's_outermost_atoms_Å": -0.66, "nearest_neighbours_Å": {"Si": [2.43, 2.45, 2.48, 2.48, 2.51, 2.51], "Co": [2.72, 2.72, 2.74, 2.83, 2.9]}, "bader_charge_e": -0.7, "largest_move_of_a_film_atom_Å": 0.21, "it_and_its_neighbours_Å": "Pd 0.00 0.00 -0.66; Si 2.33 0.03 0.05; Si -0.81 2.31 -0.52; Si -0.81 -2.34 -0.60; Si -2.36 0.01 0.13; Si 1.46 1.35 -2.18; Si 0.05 -0.89 -3.00; Co -2.10 -0.92 -2.12; Co 1.45 -2.22 -0.04; Co 1.44 2.25 -0.07; Co -0.80 1.28 -3.05; Co 2.32 -0.89 -2.16"}}, {"site_under_the_outermost_atoms_Å": 3.0, "the_guest_lies": "in the site", "formation_energy_eV": {"rev-vdW-DF2": 0.59, "RPBE": 0.59, "BEEF-vdW": 0.73, "r²SCAN+rVV10": 0.55, "range": "0.18 eV, 29% of their mean size", "signs": "agree"}, "energy_over_that_at_4.3_Å_eV": {"rev-vdW-DF2": -0.13, "RPBE": -0.12, "BEEF-vdW": -0.12, "r²SCAN+rVV10": -0.15, "range": "0.03 eV, 23% of their mean size", "signs": "agree"}, "in_rev-vdW-DF2": {"move_off_the_site_Å": 0.06, "height_over_the_clean_face's_outermost_atoms_Å": -3.0, "nearest_neighbours_Å": {"Si": [2.42, 2.42, 2.43, 2.45, 2.49, 2.52, 2.71], "Co": [2.7, 2.71, 2.72, 2.73, 2.75, 2.77]}, "bader_charge_e": -0.83, "largest_move_of_a_film_atom_Å": 0.21, "it_and_its_neighbours_Å": "Pd 0.00 0.00 -3.00; Si -2.26 0.07 -2.12; Si -1.39 -1.40 -4.41; Si 0.07 0.86 -5.27; Si 0.89 -2.28 -2.91; Si 0.92 2.31 -2.94; Si 2.35 0.04 -2.09; Co 0.90 -1.29 -0.80; Si 0.05 0.91 -0.45; Co -1.28 2.22 -2.12; Co -1.30 -2.23 -2.14; Co 2.21 0.91 -4.32; Co -2.23 0.88 -4.35; Co 0.91 -1.32 -5.25"}}, {"site_under_the_outermost_atoms_Å": 4.3, "the_guest_lies": "in the site", "formation_energy_eV": {"rev-vdW-DF2": 0.72, "RPBE": 0.71, "BEEF-vdW": 0.85, "r²SCAN+rVV10": 0.7, "range": "0.15 eV, 20% of their mean size", "signs": "agree"}, "in_rev-vdW-DF2": {"move_off_the_site_Å": 0.02, "height_over_the_clean_face's_outermost_atoms_Å": -4.32, "nearest_neighbours_Å": {"Si": [2.42, 2.43, 2.43, 2.45, 2.51, 2.51, 2.52], "Co": [2.72, 2.72, 2.73, 2.74, 2.74, 2.75]}, "bader_charge_e": -0.87, "largest_move_of_a_film_atom_Å": 0.13, "it_and_its_neighbours_Å": "Pd 0.00 0.00 -4.32; Si -2.25 -0.07 -5.21; Si -1.38 1.39 -2.89; Si 0.89 2.26 -4.39; Si 0.08 -0.88 -2.04; Si 0.92 -2.34 -4.37; Si 2.34 -0.05 -5.23; Si 0.04 -0.91 -6.67; Co -1.28 -2.21 -5.25; Co 2.20 -0.93 -3.03; Co 0.94 1.29 -6.54; Co -1.30 2.23 -5.23; Co 0.91 1.33 -2.11; Co -2.24 -0.90 -3.00"}}], "doubts": ["Some of these results are doubtful; see the notes after them."], "notes_on_the_results": {"doubts": ["The clean slab may be a magnet, as its test with spin gave no usable energy."]}, "run_times": ["rev-vdW-DF2 single points on a crystal at several volumes in VASP, 3 runs (1 to 8 atoms): 374 to 525 s each on 16 vCPUs (AMD EPYC).", "RPBE single points on a crystal at several volumes in VASP, 3 runs (1 to 8 atoms): 25 to 93 s each on 16 vCPUs (AMD EPYC).", "BEEF-vdW single points on a crystal at several volumes in VASP, 3 runs (1 to 8 atoms): 225 to 598 s each on 16 vCPUs (AMD EPYC, Intel Xeon).", "r²SCAN+rVV10 single points on a crystal at several volumes in VASP, 3 runs (1 to 8 atoms): 84 to 354 s each on 16 vCPUs (AMD EPYC).", "a search with the learned potential PET-MAD, 5 runs (80 atoms): 52 to 114 s each on 16 vCPUs (AMD EPYC, Intel Xeon).", "rev-vdW-DF2 relaxation of a slab in VASP, with the learned potential PET-MAD choosing the steps, 6 runs (80 atoms): 704 to 1,327 s each on 16 vCPUs (AMD EPYC).", "rev-vdW-DF2 single point on a slab in VASP, with Bader's charges by critic2, 5 runs (80 atoms): 551 to 885 s each on 16 vCPUs (AMD EPYC, Intel Xeon).", "RPBE, BEEF-vdW and r²SCAN+rVV10 single points on a slab in VASP, 5 runs (80 atoms): 2,099 to 3,412 s each on 16 vCPUs (AMD EPYC, Intel Xeon).", "rev-vdW-DF2 test for spin in VASP, 5 runs (80 atoms): 2,112 to 7,568 s each on 16 vCPUs (AMD EPYC, Intel Xeon)."]}